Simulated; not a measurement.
{"formula": "Ba3TiMo2O9", "space_group": "C2", "property": "infrared spectrum", "method": {"name": "r²SCAN+U (U = 1.4 eV on Ti and 2.7 eV on Mo), from the harmonic vibrations at Γ and the Born charges, with those charges from Berry phases, and with the electronic permittivity in PBEsol+U (U = 4.38 eV on Mo)", "program": "dft", "known_error": "In our tests of r²SCAN on 200 measured infrared and Raman lines of 41 crystals, half of the frequencies were within 1.6% and nine in ten within 7%, soft ones worst, but no intensity was compared with a measurement; none of those tests was on a magnet."}, "notes": ["By symmetry, the optical modes are 20A + 22B, seen in both Raman and infrared spectra.", "Only a few kinds of bond are examined in naming a mode's motion, so it may also stretch others.", "The lines are at their harmonic, transverse frequencies. Stability away from Γ wasn't calculated. Intensities are areas, averaged over directions and for a mole of the formula as it's written. A relative one has the largest as 100. Brackets give the direction of the field that is absorbed. Only the main shares of the kinetic energy are given.", "The remaining notes are on the crystal's structure and ground state.", "The gap in r²SCAN+U may be too narrow, but a U on Mo or W can also open a gap in a crystal that is really a metal.", "r²SCAN+U can choose the wrong magnetic order, or give one to a crystal that really has none.", "With a U, an order of the d orbitals can distort a crystal far more than it really does."], "caution": "Some of these results are doubtful; see the notes after them.", "values": {"infrared_active_lines": 42, "strongest_line_cm-1": 258, "its_intensity_km_per_mol": 6094, "total_intensity_km_per_mol": 25672, "highest_polar_longitudinal_frequency_cm-1": 735, "lines": [{"frequency_cm-1": 104, "symmetry": "B (⊥ b)", "relative_intensity": 2, "raman_active": true, "kinetic_energy": "Ba 94%"}, {"frequency_cm-1": 111, "symmetry": "A (∥ b)", "relative_intensity": 0, "raman_active": true, "kinetic_energy": "Ba 94%"}, {"frequency_cm-1": 111, "symmetry": "B (⊥ b)", "relative_intensity": 0, "raman_active": true, "kinetic_energy": "Ba 96%"}, {"frequency_cm-1": 112, "symmetry": "A (∥ b)", "relative_intensity": 0, "raman_active": true, "kinetic_energy": "Ba 95%"}, {"frequency_cm-1": 113, "symmetry": "B (⊥ b)", "relative_intensity": 0, "raman_active": true, "kinetic_energy": "Ba 95%"}, {"frequency_cm-1": 115, "symmetry": "A (∥ b)", "relative_intensity": 0, "raman_active": true, "kinetic_energy": "Ba 95%"}, {"frequency_cm-1": 145, "symmetry": "B (⊥ b)", "relative_intensity": 5, "raman_active": true, "kinetic_energy": "Ba 49%, Mo 28%, O 19%"}, {"frequency_cm-1": 151, "symmetry": "A (∥ b)", "relative_intensity": 6, "raman_active": true, "kinetic_energy": "Ba 49%, Mo 27%, O 20%"}, {"frequency_cm-1": 151, "symmetry": "B (⊥ b)", "relative_intensity": 6, "raman_active": true, "kinetic_energy": "Ba 49%, Mo 26%, O 20%"}, {"frequency_cm-1": 187, "symmetry": "B (⊥ b)", "relative_intensity": 9, "raman_active": true, "kinetic_energy": "O 77%, Mo 17%"}, {"frequency_cm-1": 190, "symmetry": "A (∥ b)", "relative_intensity": 2, "raman_active": true, "kinetic_energy": "O 78%, Mo 19%"}, {"frequency_cm-1": 198, "symmetry": "A (∥ b)", "relative_intensity": 0, "raman_active": true, "kinetic_energy": "O 84%"}, {"frequency_cm-1": 200, "symmetry": "B (⊥ b)", "relative_intensity": 0, "raman_active": true, "kinetic_energy": "O 86%"}, {"frequency_cm-1": 200, "symmetry": "B (⊥ b)", "relative_intensity": 5, "raman_active": true, "kinetic_energy": "O 90%"}, {"frequency_cm-1": 205, "symmetry": "A (∥ b)", "relative_intensity": 0, "raman_active": true, "kinetic_energy": "O 99%"}, {"frequency_cm-1": 258, "symmetry": "B (⊥ b)", "relative_intensity": 100, "raman_active": true, "kinetic_energy": "O 58%, Ti 25%, Mo 16%"}, {"frequency_cm-1": 270, "symmetry": "A (∥ b)", "relative_intensity": 1, "raman_active": true, "kinetic_energy": "Mo 81%"}, {"frequency_cm-1": 275, "symmetry": "A (∥ b)", "relative_intensity": 50, "raman_active": true, "kinetic_energy": "O 56%, Ti 23%, Mo 20%"}, {"frequency_cm-1": 276, "symmetry": "B (⊥ b)", "relative_intensity": 58, "raman_active": true, "kinetic_energy": "O 51%, Ti 44%", "motion": "stretches Ti–O"}, {"frequency_cm-1": 293, "symmetry": "A (∥ b)", "relative_intensity": 8, "raman_active": true, "kinetic_energy": "Mo 50%, O 42%"}, {"frequency_cm-1": 293, "symmetry": "B (⊥ b)", "relative_intensity": 16, "raman_active": true, "kinetic_energy": "Mo 58%, O 41%"}, {"frequency_cm-1": 299, "symmetry": "A (∥ b)", "relative_intensity": 6, "raman_active": true, "kinetic_energy": "O 86%"}, {"frequency_cm-1": 305, "symmetry": "B (⊥ b)", "relative_intensity": 7, "raman_active": true, "kinetic_energy": "O 45%, Mo 38%, Ti 15%"}, {"frequency_cm-1": 310, "symmetry": "B (⊥ b)", "relative_intensity": 16, "raman_active": true, "kinetic_energy": "O 92%"}, {"frequency_cm-1": 311, "symmetry": "A (∥ b)", "relative_intensity": 21, "raman_active": true, "kinetic_energy": "O 89%"}, {"frequency_cm-1": 324, "symmetry": "B (⊥ b)", "relative_intensity": 0, "raman_active": true, "kinetic_energy": "O 57%, Ti 26%, Mo 17%"}, {"frequency_cm-1": 328, "symmetry": "A (∥ b)", "relative_intensity": 2, "raman_active": true, "kinetic_energy": "O 46%, Mo 28%, Ti 26%"}, {"frequency_cm-1": 353, "symmetry": "B (⊥ b)", "relative_intensity": 0, "raman_active": true, "kinetic_energy": "O 67%, Ti 17%, Mo 15%"}, {"frequency_cm-1": 376, "symmetry": "A (∥ b)", "relative_intensity": 0, "raman_active": true, "kinetic_energy": "O 87%"}, {"frequency_cm-1": 394, "symmetry": "B (⊥ b)", "relative_intensity": 2, "raman_active": true, "kinetic_energy": "O 90%"}, {"frequency_cm-1": 395, "symmetry": "A (∥ b)", "relative_intensity": 0, "raman_active": true, "kinetic_energy": "O 98%"}, {"frequency_cm-1": 424, "symmetry": "B (⊥ b)", "relative_intensity": 2, "raman_active": true, "kinetic_energy": "O 91%"}, {"frequency_cm-1": 432, "symmetry": "A (∥ b)", "relative_intensity": 0, "raman_active": true, "kinetic_energy": "O 94%"}, {"frequency_cm-1": 478, "symmetry": "B (⊥ b)", "relative_intensity": 16, "raman_active": true, "kinetic_energy": "O 93%", "motion": "stretches Mo–O"}, {"frequency_cm-1": 480, "symmetry": "A (∥ b)", "relative_intensity": 12, "raman_active": true, "kinetic_energy": "O 94%", "motion": "stretches Mo–O"}, {"frequency_cm-1": 497, "symmetry": "A (∥ b)", "relative_intensity": 16, "raman_active": true, "kinetic_energy": "O 97%", "motion": "stretches Mo–O and Ti–O"}, {"frequency_cm-1": 502, "symmetry": "B (⊥ b)", "relative_intensity": 26, "raman_active": true, "kinetic_energy": "O 94%", "motion": "stretches Mo–O"}, {"frequency_cm-1": 511, "symmetry": "B (⊥ b)", "relative_intensity": 14, "raman_active": true, "kinetic_energy": "O 93%", "motion": "stretches Mo–O and Ti–O"}, {"frequency_cm-1": 580, "symmetry": "B (⊥ b)", "relative_intensity": 3, "raman_active": true, "kinetic_energy": "O 98%", "motion": "stretches Mo–O"}, {"frequency_cm-1": 591, "symmetry": "A (∥ b)", "relative_intensity": 3, "raman_active": true, "kinetic_energy": "O 98%", "motion": "stretches Mo–O"}, {"frequency_cm-1": 689, "symmetry": "B (⊥ b)", "relative_intensity": 4, "raman_active": true, "kinetic_energy": "O 98%", "motion": "stretches Mo–O"}, {"frequency_cm-1": 734, "symmetry": "A (∥ b)", "relative_intensity": 0, "raman_active": true, "kinetic_energy": "O 98%", "motion": "stretches Mo–O and Ti–O"}]}, "structure": {"cell": {"a": 9.876, "b": 5.768, "c": 7.028, "beta": 90.88}, "sites": [["Ba", "2a", 0, 0, 0], ["Ba", "4c", 0.1673, 0.4999, 0.6651], ["Ti", "2b", 0, 0.9935, 0.5], ["Mo", "4c", 0.1663, 0.5, 0.1687], ["O", "2a", 0, 0.4981, 0], ["O", "4c", 0.0802, 0.7621, 0.34], ["O", "4c", 0.0821, 0.2521, 0.3349], ["O", "4c", 0.1664, 0.0037, 0.6644], ["O", "4c", 0.248, 0.7443, 0.0032]], "relaxed_in": "r²SCAN+U (U = 1.4 eV on Ti and 2.7 eV on Mo)", "starting_structure": "a guess, made by putting other elements into another crystal's structure, and relaxing or resizing it with learned potentials"}, "ground_state": {"method": "r²SCAN+U", "program": "dft", "energy_above_hull_meV_per_atom": 0, "magnetic_order": "antiferromagnetic"}, "notes_on_the_results": {"notes": ["HSE06 gave no electronic permittivity. The response to a field didn't converge with the k-points of our usual mesh, and no finer one was run. So PBEsol stood in for HSE06, with a U of 4.38 eV on Mo. In our tests PBEsol+U's value was 8 to 34% above HSE06's in seven magnets, and 81% in one with a narrow gap, so it doesn't compare well with another crystal's in HSE06.", "The Born charges, as means over directions and each element's atoms, are 2.81 for Ba, 7.32 for Ti, 5.69 for Mo and −3.01 for O. A line's dipole needn't follow from the mean Born charges, since their principal values run from 4.30 to 6.57 for Mo and from −6.37 to −1.63 for O.", "The remaining notes are on the crystal's structure and ground state.", "The crystal's relaxation began in space group P-3m1 with 15 atoms in the primitive cell, and didn't keep that symmetry."]}, "run_times": {"this_property": ["r²SCAN+U finite-difference Γ-point phonons with their ground state (30 atoms, 72 k-points, spin-polarised): 84 min on 16 vCPUs (Intel Xeon).", "r²SCAN+U single point with Berry-phase polarisation, 46 runs (30 atoms, 7×7×7 k-mesh, spin-polarised): 95 s to 10 min each on 16 vCPUs, summing to 4.3 h.", "HSE06 single point (30 atoms, 24 k-points, spin-polarised): 20 min on 16 vCPUs (AMD EPYC).", "HSE06 DFPT permittivity and Born charges with their ground state (30 atoms, 24 k-points, spin-polarised): 2.0 h on 32 vCPUs (Intel Xeon).", "PBEsol+U single point, 2 runs (30 atoms, 24 k-points, spin-polarised): 37 to 41 s each on 4 vCPUs (Intel Xeon).", "PBEsol+U single point (30 atoms, 108 k-points, spin-polarised): 24 s on 16 vCPUs (AMD EPYC).", "PBEsol+U search for the lowest filling of the orbitals (30 atoms, 9 k-points, spin-polarised, light settings): 3.0 min on 4 vCPUs (Intel Xeon).", "PBEsol+U single point with band energies, 4 runs (30 atoms, 108 k-points, spin-polarised): from 29 s (bands at 15 k-points) to 2.1 min (bands at 52 k-points) on 16 vCPUs, summing to 5.7 min.", "PBEsol+U DFPT permittivity and Born charges with their ground state (30 atoms, 72 k-points, further k-points of its own for the field's response, spin-polarised): 3.0 min on 16 vCPUs (AMD EPYC).", "Together these used 162 vCPU-hours."]}}